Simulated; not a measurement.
{"formula": "RbLi2AsSe4", "space_group": "I-42m", "property": "relaxed structure and formation energy", "method": {"name": "r²SCAN+rVV10", "program": "dft"}, "notes": ["A learned potential took the relaxation's first steps, and DFT finished it. No distortion of lower symmetry was looked for, except any that an order of spins or orbitals brings, so the crystal may be unstable against one.", "The hull is built from a list of measured and predicted phases of these elements, in the same method. Most of those were relaxed by a learned potential and then loosely by DFT, which in a few left the potential's cell as it was.", "The formation energy is relative to bcc Rb, bcc Li, grey As and trigonal Se.", "Our list of phases has no other structure of this formula, so none was compared.", "The gap in r²SCAN+rVV10 is typically 20 to 30% too narrow, by our tests."], "structure": {"cell": {"a": 6.991, "c": 8.627}, "sites": [["Rb", "2a", 0, 0, 0], ["Li", "4d", 0, 0.5, 0.25], ["As", "2b", 0, 0, 0.5], ["Se", "8i", 0.1923, 0.1923, 0.3449]], "relaxed_in": "r²SCAN+rVV10", "before_relaxation": {"source": "a calculated one from the Alexandria database", "space_group": "I-42m", "cell": {"a": 7.056, "c": 8.937}, "sites": [["Rb", "2a", 0, 0, 0], ["Li", "4d", 0, 0.5, 0.25], ["As", "2b", 0, 0, 0.5], ["Se", "8i", 0.1917, 0.1917, 0.3453]]}}, "values": {"formation_energy_eV_per_atom": -0.892, "energy_above_hull_meV_per_atom": 9, "cohesive_energy_eV_per_atom": 3.13, "band_gap_eV": 1.27, "gap_is_direct": true, "least_direct_gap_eV": 1.27, "density_g_per_cm3": 3.86, "volume_Å3_per_atom": 26.35, "magnetic_order": "none", "dimensions_of_bonding": 3, "is_polar": false, "nearest_neighbours_Å": {"As–Se": 2.33, "Li–Se": 2.67, "Rb–Se": 3.32}, "neighbours": {"Rb": "8 Se (4 at 3.32 and 4 at 3.53 Å) [RbSe₈ triangular dodecahedron]", "Li": "4 Se at 2.67 Å [LiSe₄, with angles of 95 and 144°]", "As": "4 Se at 2.33 Å [AsSe₄ tetrahedron]", "Se": "1 As at 2.33 Å, 2 Li at 2.67 Å and 2 Rb at 3.32 and 3.53 Å"}, "lowest_mixture_of_other_formulas": [{"formula": "RbAsSe3", "space_group": "P2_1", "share_of_atoms": 0.625, "formation_energy_eV_per_atom": -0.589, "structure_is_by_analogy": true}, {"formula": "Li2Se", "space_group": "Fm-3m", "share_of_atoms": 0.375, "formation_energy_eV_per_atom": -1.42, "structure_is_from": "the Materials Project"}], "energy_above_that_mixture_meV_per_atom": 9}, "notes_on_the_results": {"notes": ["Through its 4 Se, Li shares corners with 4 Li (Li–Se–Li 136°) and 4 As. Through its 4 Se, As shares corners with 8 Li. That count leaves out Rb.", "No moments survive from a start with parallel spins.", "The band gap is direct, at the zone-boundary point k = (0, 0, 1). Here k is in the reciprocal axes of the conventional cell."], "on_the_method": {"known_error": "On compounds with a large volume per atom in our tests, it missed measured formation enthalpies by 0.06 eV per atom and volumes by 1.7% on average. Its competing phases and elements may have used any of our builds. Put on one zero, their energies agreed within 0.13 meV per atom in nine of ten, but about one magnetic run in fifty ended in another state."}}, "run_times": {"relaxation_and_ground_state": ["The learned potential PET-MAD, first guess at the structure, which DFT may not use (8 atoms): 16 s on 4 vCPUs (AMD EPYC).", "r²SCAN+rVV10 single point, 2 runs (8 atoms): 15 s (192 k-points) and 21 s (75 k-points, spin-polarised) on 4 vCPUs (Intel Xeon).", "r²SCAN+rVV10 relaxation (8 atoms, 75 k-points, 5 steps): 14 s on 4 vCPUs (Intel Xeon).", "r²SCAN+rVV10 single point with band energies, 2 runs (8 atoms, 75 k-points): 16 s (bands at 16 k-points) and 22 s (bands at 59 k-points) on 4 vCPUs (Intel Xeon).", "Together these used 6.9 vCPU-minutes."]}}